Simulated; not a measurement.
{"formula": "InAl4S7", "space_group": "Pmn2_1", "property": "surface energy and band edges", "of": {"face": "(2 1 0)", "termination": "AlS2, with AlS2 at 0.41 Å and Al at 0.53 Å beneath it as cut"}, "method": {"name": "r²SCAN on a slab", "program": "dft"}, "notes": ["The cut breaks 5.0 Al–S (2.27 to 2.29 Å) and 1.7 In–S (2.60 Å) bonds per nm², for the two new faces together.", "The slab is bare and stoichiometric. A learned potential (PET-OMat) chose its cut and starting positions, from which r²SCAN relaxed it, with its middle held.", "The remaining notes are on the crystal's structure and ground state.", "r²SCAN can choose the wrong magnetic order, or give one to a crystal that really has none."], "caution": "The crystal's structure or ground state is in some doubt; see the notes after the results.", "structure": {"cell": {"a": 15.118, "b": 6.391, "c": 6.035}, "sites": [["In", "2a", 0, 0.0629, 0], ["Al", "4b", 0.1238, 0.3432, 0.4881], ["Al", "4b", 0.2446, 0.8214, 0.496], ["S", "2a", 0, 0.16, 0.5776], ["S", "4b", 0.1233, 0.6673, 0.6066], ["S", "4b", 0.126, 0.3202, 0.1105], ["S", "4b", 0.2448, 0.1621, 0.6153]], "relaxed_in": "r²SCAN", "starting_structure": "a calculated one from the Alexandria database", "slab": {"atoms": 96, "thickness_A": 19.5, "surface_cell": {"a": 6.04, "b": 19.8, "gamma": 90.0}}}, "values": {"surface_energy_J_per_m2": null, "ionisation_energy_eV": null, "electron_affinity_eV": null}, "ground_state": {"method": "r²SCAN", "program": "dft", "energy_above_hull_meV_per_atom": 69, "magnetic_order": "antiferromagnetic"}, "notes_on_the_results": {"notes": ["The slab, or the cell that it's set against, may not have kept the crystal's state of spins and orbitals, since the slab has under a quarter of that cell's gap. More than 3.5 Å below the face, neighbouring atoms move 0.6 Å against each other as the slab relaxes, so it may no longer be a piece of this crystal. So its figures are unreliable, and none is given as a value.", "The remaining notes are on the crystal's structure and ground state.", "Where a spin is spread over several atoms, as here, the gap in r²SCAN was typically about half of HSE06's in our tests."], "on_the_method": {"known_error": "None applies, since it gives no value."}}, "run_times": {"this_property": ["The learned potential PET-OMat, first guess at the structure, which DFT may not use (48 atoms): 13 s on 4 vCPUs (Intel Xeon).", "The learned potential PET-OMat, screening and relaxations of candidate slabs, 4 runs: from 4.1 min (at most 96 atoms, 1 face) to 12 min (at most 200 atoms, 8 faces) on 16 vCPUs (AMD EPYC), summing to 32 min.", "r²SCAN relaxation in a fixed cell, 7 runs (spin-polarised, cell with vacuum): from 51 s (48 atoms, 6 k-points, 5 steps) to 5.6 min (96 atoms, 8 k-points, 11 steps) on 16 vCPUs, summing to 18 min.", "r²SCAN single point, 13 runs (spin-polarised): from 23 s (48 atoms, 6 k-points, cell with vacuum) to 3.1 min (96 atoms, 15 k-points, cell with vacuum) on 16 vCPUs, summing to 16 min.", "r²SCAN single point with band energies, 4 runs (spin-polarised): from 15 s (48 atoms, 8 k-points, bands at 1 k-point) to 5.1 min (96 atoms, 10 k-points, bands at 14 k-points, cell with vacuum) on 16 vCPUs (AMD EPYC), summing to 14 min.", "HSE06 single point with band energies (48 atoms, 4 k-points, bands at 3 k-points, spin-polarised): 57 s on 32 vCPUs (AMD EPYC).", "HSE06 single point (48 atoms, 6 k-points, spin-polarised, cell with vacuum): 4.2 min on 16 vCPUs (AMD EPYC).", "Together these used 23 vCPU-hours.", "These runs were for 4 cuts of its faces together."]}}